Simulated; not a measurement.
{"formula": "V2MoSe4S2", "space_group": "P3m1", "property": "effective masses", "method": {"name": "r²SCAN+rVV10 without spin–orbit coupling or phonons, as the bare bands' conductivity masses, averaged over each edge's carriers at 300 K", "program": "The DFT code and BoltzTraP2 26.3.1", "known_error": "We have no test on magnets, whose masses depend strongly on the functional."}, "notes": ["A carrier's mass is the harmonic mean over directions.", "The distance to the next band is the least at one k-point, among the states within 0.1 eV of the edge.", "A density-of-states mass is that of one band with both spins which would hold as many carriers.", "The moments are held in their order, which a real crystal may have lost at 300 K. Another order, even of nearly the same energy, can halve or double a heavy mass.", "Values are capped at 50 mₑ. A heavier mass is only rough, and the interpolation's noise can make it far too light.", "Coordinates of k are in the reciprocal axes of the conventional cell.", "The remaining notes are on the crystal's structure and ground state.", "r²SCAN+rVV10 can choose the wrong magnetic order, or give one to a crystal that really has none."], "caution": "Some of these results are doubtful; see the notes after them.", "values": {"electron_mass_mₑ": 0.99, "electron_masses_by_direction_mₑ": {"in the ab plane": 0.66, "along c": "over 50"}, "electron_density_of_states_mass_mₑ": 4.4, "effective_density_of_conduction_states_at_300_K_per_cm3": 2.3e+20, "conduction_bottom_at": "near k = (0.43, 0, 0)", "distance_to_the_next_conduction_band_of_its_spin_eV": 0.5, "distance_to_the_conduction_bottom_of_the_other_spin_eV": 0.02, "hole_mass_mₑ": 1.4, "hole_masses_by_direction_mₑ": {"in the ab plane": 1.1, "along c": 4.2}, "hole_density_of_states_mass_mₑ": 0.89, "effective_density_of_valence_states_at_300_K_per_cm3": 2.1e+19, "valence_top_at": "Γ", "distance_to_the_next_valence_band_of_its_spin_eV": 0.2, "distance_to_the_valence_top_of_the_other_spin_eV": 0.05}, "structure": {"cell": {"a": 3.269, "c": 19.658}, "sites": [["V", "1a", 0, 0, 0], ["V", "1b", "1/3", "2/3", 0.33], ["Mo", "1a", 0, 0, 0.6508], ["Se", "1a", 0, 0, 0.2486], ["Se", "1a", 0, 0, 0.4112], ["Se", "1b", "1/3", "2/3", 0.0814], ["Se", "1b", "1/3", "2/3", 0.9187], ["S", "1b", "1/3", "2/3", 0.5731], ["S", "1b", "1/3", "2/3", 0.7284]], "relaxed_in": "r²SCAN+rVV10", "starting_structure": "a calculated one from the Alexandria database"}, "ground_state": {"method": "r²SCAN+rVV10", "program": "dft", "energy_above_hull_meV_per_atom": 35, "magnetic_order": "ferrimagnetic", "kind_of_order_is_decided_in_this_method": false}, "notes_on_the_results": {"notes": ["Electrons, whose edge lies at a point near k = (0.43, 0, 0): 0.66 mₑ in the ab plane and 4300 along c, with a harmonic mean of 0.99. Their density-of-states mass, that of one band with both spins which would hold as many carriers as all their valleys do, is 4.44 mₑ. At the edge's own wavevector, the next band of its spin lies 0.70 eV higher. Among the states within 0.1 eV of the edge, that vertical distance falls to about 0.50 eV. The other spin's edge lies about 0.02 eV higher.", "HSE06 puts the conduction bottom at H, so the electrons' masses may differ from these.", "The gap of these bands, 0.27 eV, is well under HSE06's, 0.86, but HSE06 can overstate the gaps of such compounds, so either may be the nearer.", "The real crystal may be a metal, without these band edges.", "The remaining notes are on the crystal's structure and ground state.", "The magnetic order is undecided, since the lowest states are too close to rank with confidence. Its opposed V moments are equal, as in an antiferromagnet, and it counts as ferrimagnetic only because no symmetry relates their sites.", "The gap depends on the order: in r²SCAN+rVV10 and on the same k-points, another state, with a net moment of 2.0 μB per formula unit, has a gap that is 0.07 eV narrower.", "Calculated moments can open a gap as narrow as this crystal's in one that is really a metal, as r²SCAN's do in TaSe₂, though a real gap may also be wider."]}, "run_times": {"this_property": ["r²SCAN+rVV10 single point with band energies, 7 runs (9 atoms, 288 k-points, spin-polarised): from 12 s (bands at 1 k-point) to 46 s (bands at 219 k-points) on 16 vCPUs, summing to 3.4 min.", "BoltzTraP2, band interpolation and Boltzmann transport (9 atoms, 8 bands, 740 irreducible k-points): 50 s on 4 vCPUs (AMD EPYC).", "Together these used 58 vCPU-minutes."]}}